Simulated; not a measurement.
{"formula": "AgCrTiS4", "space_group": "P2/m", "property": "electric field gradients and quadrupole couplings", "method": {"name": "r²SCAN", "program": "dft", "known_error": "In our tests on 74 crystals, none a known magnet or with a U, 83 quadrupole couplings lay typically 10% from the measured ones, but small ones can be far off, and in four salts with nearly degenerate d orbitals Fe's Mössbauer splittings were mostly 1.6 to 3 times too large."}, "notes": ["The gradients are for atoms at rest. Vzz is the tensor's principal value of largest size. A coupling is the size of eQVzz/h, for the isotope's tabulated quadrupole moment Q (Stone, IAEA, INDC(NDS)-0833, 2021). A site's number counts its element's sites in the structure's order.", "The gradients are those of the magnetic state, whose order, uneven filling of the orbitals or slight distortion can give a site a gradient or an asymmetry that the structure's symmetry forbids. Where it makes a site's atoms differ, the largest is given. An NQR line leaves out the hyperfine field of that order, which would split it.", "The remaining notes are on the crystal's structure and ground state.", "r²SCAN can choose the wrong magnetic order, or give one to a crystal that really has none."], "caution": "Some of these results are doubtful; see the notes after them.", "values": {"sites": {"Ag1": {"Vzz_1e21_V_per_m2": -2.41, "asymmetry": 0.63}, "Ag2": {"Vzz_1e21_V_per_m2": -2.41, "asymmetry": 0.7}, "Cr": {"Vzz_1e21_V_per_m2": 1.03, "asymmetry": 0.31, "isotope": "53Cr", "quadrupole_coupling_size_MHz": 3.73, "highest_NQR_line_MHz": 1.9}, "Ti": {"Vzz_1e21_V_per_m2": 1.15, "asymmetry": 0.91, "Vzz_axis": "along b", "isotope": "49Ti", "quadrupole_coupling_size_MHz": 6.87, "highest_NQR_line_MHz": 1.34}, "S1": {"Vzz_1e21_V_per_m2": -2.45, "asymmetry": 0.62, "isotope": "33S", "quadrupole_coupling_size_MHz": 4.1, "highest_NQR_line_MHz": 2.18}, "S2": {"Vzz_1e21_V_per_m2": 3.2, "asymmetry": 0.57, "isotope": "33S", "quadrupole_coupling_size_MHz": 5.38, "highest_NQR_line_MHz": 2.83}, "S3": {"Vzz_1e21_V_per_m2": -2.38, "asymmetry": 1.0, "isotope": "33S", "quadrupole_coupling_size_MHz": 3.99, "highest_NQR_line_MHz": 2.31}, "S4": {"Vzz_1e21_V_per_m2": -5.15, "asymmetry": 0.5, "isotope": "33S", "quadrupole_coupling_size_MHz": 8.63, "highest_NQR_line_MHz": 4.49}}}, "structure": {"cell": {"a": 5.983, "b": 3.485, "c": 12.71, "beta": 90.47}, "sites": [["Ag", "1a", 0, 0, 0], ["Ag", "1h", 0.5, 0.5, 0.5], ["Cr", "2m", 0.013, 0, 0.7478], ["Ti", "2n", 0.4803, 0.5, 0.7528], ["S", "2m", 0.3282, 0, 0.3531], ["S", "2m", 0.3395, 0, 0.8642], ["S", "2n", 0.1575, 0.5, 0.1484], ["S", "2n", 0.1666, 0.5, 0.6387]], "relaxed_in": "r²SCAN", "starting_structure": "a calculated one from the Materials Project"}, "ground_state": {"method": "r²SCAN", "program": "dft", "energy_above_hull_meV_per_atom": 14, "magnetic_order": "antiferromagnetic"}, "notes_on_the_results": {"notes": ["Where the asymmetry is near 1, Vzz's sign and axis say little.", "The remaining notes are on the crystal's structure and ground state.", "Another structure of this formula, one from the Materials Project in space group I2_12_12_1, lies 10 meV per atom below the crystal.", "Without a U, the gap in r²SCAN of a compound with moments on an open d shell can be several times too narrow."]}, "run_times": {"this_property": ["r²SCAN single point with electric field gradients (28 atoms, 84 k-points, spin-polarised): 34 s on 16 vCPUs (AMD EPYC)."]}}